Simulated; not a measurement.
{"film": "amorphous InGaZnO₄", "defect": "one added H", "method": "Plane-wave PAW DFT in VASP 6.6.1, with the potentials In_d, Ga_d_GW, Zn, O and H, at 450 eV, in a periodic amorphous cell of about 72 metal atoms, made self-consistent at the one k-point (¼, ¼, ¼). Each run begins with a rough one in PBEsol, which in a charged cell gives a BRMIX warning, as it starts from neutral atoms. Every run is a single point at a structure that r²SCAN relaxed in our DFT code, in a cell that a learned potential had quenched. A defect's structure is a minimum from a search about one site. It needn't be the lowest there, nor its charge the stable one. The cell has one defect for about 100 O, and a uniform background cancels any charge. Its O are matched to the perfect film's by the least movement, which also names any vacant site, and a distance from the defect is from the nearest of that site and its H. r²SCAN and LAK are meta-GGAs, and HSE06 is a screened hybrid. A quadrupole coupling, as NMR sees it, is C_Q = eQV_zz/h, where V_zz is the largest principal value in size of the electric field gradient at the nucleus, with the atoms at rest and no spin. η is that tensor's asymmetry, from 0 to 1, and near 1 the sign of C_Q means little. Q is 2.85783 for ²H, −25.58 for ¹⁷O, 772 for ¹¹⁵In, 107 for ⁷¹Ga and 122 for ⁶⁷Zn, in mb (Pyykkö, Mol. Phys. 116, 1328, 2018), the last good to 8%. The cores are frozen, so their polarisation is left out. The atoms described are any H, any hydroxyl's O, the nearest metal to any H on metal and, where electrons are trapped, the nearby metal or pair of metals whose spheres gain most s electrons in r²SCAN. Beside an H, those must also match the metals that hold the electrons in our DFT code. If that leaves no O or no metal, the most changed one is added, which is that within 4 Å whose 1s level the defect moves most, up or down. In, Ga and Zn count as bonded to O within 2.65, 2.35 and 2.5 Å, and to H within 2.45, 2.2 and 2.25, and H to O within 1.3.", "film's_making": "The film is modelled by 8 cubic, periodic and stoichiometric cells of 168 atoms, with no surface and no hydrogen of their own. A learned potential cooled each from a melt, at 10 K/ps from 1,900 to 700 K, at no pressure. r²SCAN relaxed the cells to zero pressure, though a cube keeps a shear stress of about 1 GPa, and aged them: it put a vacancy (neutral, and +2) or a proton at each O, or a hydride beside each metal atom, relaxed, undid that and relaxed again, and kept any form that was over 0.04 eV lower with no O–O or metal–metal bond. A wider search can still find lower ones. A sputtered or ALD film isn't made so, and its structure may differ.", "known_errors": "Against PySCF's r²SCAN with all electrons in 11 small molecules, the gradients at In, Ga and Zn were on average 10 to 12% too small with the usual potentials, and 2 to 4% with semicore ones, which free the next s and p shells. With either they were about 4% too small at O, and 3% too large at H. In four cells of amorphous InGaZnO₄, semicore potentials raised In's by 10%, Ga's by 9% and Zn's by 4%. No value here is corrected for that. In five defects' cells with the usual potentials, a cutoff of 600 eV or four k-points moved an element's in r²SCAN by under 1% on average. No larger cell was tried, and no second code has repeated a film.", "lab_check": "Against seven measured couplings of Zn, Ga and O in crystalline oxides and hydroxides, r²SCAN's median miss was 20%, which misses our bar of 15%, LAK's 20% and HSE06's 18%. r²SCAN's were 20 to 26% too small at three Ga, 43% at the one Zn, and up to 17% too large at three O. With semicore potentials, which we tried afterwards, its median miss was 18%. We found none at In or H, or in a film.", "series": "Quadrupole couplings: added H atoms in amorphous InGaZnO₄", "cell": {"name": "cell 7, site 153", "atoms_with_no_defect": "In24 Ga24 Zn24 O96", "side_Å": 12.85, "film's_density_g/cm³": 5.84}, "charge": "−1", "hydrogen_is": "a hydroxyl", "atoms_within_4_Å_of_the_defect_or_described_below,_by_their_numbers_in_this_cell,_xyz_in_Å": "H 168: 0.00 0.00 0.00; O 85: 0.19 -0.69 0.70; O 128: -0.02 1.37 -0.90; Zn 70: 2.03 -0.20 0.92; Zn 62: -2.18 -0.46 0.91; In 23: -0.09 -2.75 0.35; Ga 40: 1.07 1.20 -2.39; O 148: -2.16 -1.89 -0.31; O 153: -1.65 0.60 2.42; Zn 65: -0.12 3.09 0.10; O 138: -2.96 0.94 -0.25; In 15: -1.91 1.66 -1.84; O 122: 1.28 -0.58 -2.89; O 130: 1.98 1.39 2.20; O 131: -1.63 -0.40 -2.94; Ga 33: -0.27 -1.66 -2.98; O 139: 2.06 -2.95 -0.03; O 166: -0.13 -3.13 -1.81; Zn 71: 0.47 2.16 3.03; O 91: -0.81 3.18 1.92; Zn 67: -3.11 -1.44 -1.96; O 77: 0.42 -3.14 2.43; In 21: 3.93 0.66 -0.44", "about_this_form": ["A wider search in r²SCAN has since found a lower form at this site and charge.", "Its H is bonded as at charge +1, and metals nearby trap the two further electrons. Except in Ga-rich films with no In, such forms nearly always lie over their site's form at +1 in HSE06, even with the Fermi level at the conduction edge.", "The film doesn't go back once this defect is undone, so its changes include a lasting rearrangement."], "nuclei": [{"nucleus": "²H of atom 168", "is": "a hydroxyl's H", "neighbours_(and_how_many_O_each_metal_has)": "nearest O at 0.998 and 1.64 Å; its O has Zn at 1.91 Å (3 O), In at 2.11 Å (6 O), Zn at 2.40 Å (5 O)", "C_Q_MHz": {"r²SCAN": 0.198, "LAK": 0.195, "HSE06": 0.199}, "η": {"r²SCAN": 0.09, "LAK": 0.1, "HSE06": 0.09}}, {"nucleus": "¹⁷O of atom 85", "is": "a hydroxyl's O", "neighbours_(and_how_many_O_each_metal_has)": "Zn at 1.91 Å (3 O), In at 2.11 Å (6 O), Zn at 2.40 Å (5 O); H at 0.998 Å", "from_the_defect_Å": 1.0, "in_the_perfect_film": "Ga at 1.89 Å (5 O), Zn at 1.91 Å (4 O), In at 2.02 Å (5 O)", "moved_from_there_Å": 2.8, "in_the_perfect_film_in_r²SCAN": {"C_Q_MHz": 4.91, "η": 0.59}, "C_Q_MHz": {"r²SCAN": -4.85, "LAK": -5.09, "HSE06": -4.94}, "η": {"r²SCAN": 0.95, "LAK": 0.82, "HSE06": 0.96}}, {"nucleus": "¹¹⁵In of atom 21", "is": "a metal with a share of the trapped electrons", "neighbours": "O at 2.06, 2.20 and 2.25 Å; nearest metal Zn at 2.48 Å", "from_the_defect_Å": 4.01, "in_the_perfect_film": "O at 2.02, 2.05, 2.06, 2.08 and 2.63 Å; nearest metal Ga at 3.14 Å", "moved_from_there_Å": 0.42, "s_electrons_gained_in_r²SCAN": 0.19, "in_the_perfect_film_in_r²SCAN": {"C_Q_MHz": 44, "η": 0.97}, "C_Q_MHz": {"r²SCAN": -420, "LAK": -430, "HSE06": -444}, "η": {"r²SCAN": 0.35, "LAK": 0.35, "HSE06": 0.35}}, {"nucleus": "⁶⁷Zn of atom 70", "is": "a metal with a share of the trapped electrons", "neighbours": "O at 1.91, 2.04 and 2.12 Å; nearest metal In at 2.48 Å", "from_the_defect_Å": 2.24, "in_the_perfect_film": "O at 1.88, 1.91, 1.97 and 2.12 Å; nearest metal Ga at 2.91 Å", "moved_from_there_Å": 1.23, "s_electrons_gained_in_r²SCAN": 0.08, "in_the_perfect_film_in_r²SCAN": {"C_Q_MHz": 30.7, "η": 0.73}, "C_Q_MHz": {"r²SCAN": 22.9, "LAK": -23.6, "HSE06": -24.1}, "η": {"r²SCAN": 1.0, "LAK": 1.0, "HSE06": 0.97}}], "other_atoms_within_4_Å": {"columns": "the atom (and its neighbours), its distance from the defect in Å, C_Q in MHz in the perfect film in r²SCAN, the same here in r²SCAN, LAK and HSE06, and η here in r²SCAN", "rows": ["O 128 (InGaZn, was InGaZn2) 1.64 3.11 -2.85 -2.75 -2.91 0.77", "Zn 62 (5 O, was 4 O) 2.41 17.3 43.1 44.0 43.6 0.73", "In 23 (6 O, was 5 O) 2.78 -144 109 108 112 0.54", "Ga 40 (4 O, was 5 O) 2.88 -14.6 5.6 5.7 6.0 0.78", "O 148 (InZn3, was InZn2) 2.89 4.96 2.34 2.22 2.40 0.94", "O 153 (InGaZn) 2.99 -3.22 4.18 3.89 4.34 0.63", "Zn 65 (4 O) 3.10 17.6 20.7 21.1 21.1 0.29", "O 138 (InGaZn, was InGaZn2) 3.11 1.66 4.93 4.62 5.16 0.76", "In 15 (6 O) 3.12 -270 211 211 224 0.65", "O 122 (InGa2) 3.21 7.09 6.14 5.80 6.31 0.27", "O 130 (InGaZn2) 3.27 -1.31 1.52 1.47 1.47 0.82", "O 131 (In2GaZn) 3.38 3.41 3.61 3.36 3.79 0.79", "Ga 33 (4 O) 3.43 -9.8 -13.8 -13.8 -14.3 0.35", "O 139 (In2Zn) 3.60 4.74 4.29 3.97 4.57 0.47", "O 166 (In2GaZn) 3.62 2.90 -2.70 -2.65 -2.72 0.79", "Zn 71 (4 O) 3.75 18.9 22.7 23.2 23.4 0.63", "O 91 (GaZn3) 3.80 -2.74 -2.85 -2.75 -2.89 0.35", "Zn 67 (4 O) 3.95 -13.2 30.9 31.6 31.2 0.52", "O 77 (In2GaZn) 3.99 -2.38 -2.93 -2.76 -3.08 0.85"]}, "run_times": ["r²SCAN ground state, with core levels and field gradients, in VASP, 2 runs (168 to 169 atoms): 541 to 714 s each on 16 vCPUs (AMD EPYC).", "LAK ground state, with core levels and field gradients, in VASP (169 atoms): 1,207 s on 16 vCPUs (AMD EPYC).", "HSE06 ground state, with core levels and field gradients, in VASP (169 atoms): 3,215 s on 16 vCPUs (Intel Xeon)."]}